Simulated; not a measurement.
{"formula": "SrLa2O4", "space_group": "Fd-3m", "property": "point defect", "of": {"defect": "Li on Sr's site"}, "method": {"name": "r²SCAN supercell at one k-point, searched from several starting structures in PBEsol, corrected for its size, and set against HSE06's band edges", "program": "VASP 6.6.1, with our DFT code for the band edges and the permittivity, and pydefect 0.10.1 for the correction", "known_error": "Twenty-four acceptors' levels were 0.26 eV from measured ones on average, and mostly too deep; formation energies were 0.5 eV off for Schottky and Frenkel pairs, nearly all in halides, and a like calculation of neutral oxygen vacancies was 0.8 eV off."}, "notes": ["Only the nearest neighbours are listed, so longer bonds may be left out.", "The remaining notes are on the crystal's structure and ground state.", "The gap in r²SCAN is typically 20 to 30% too narrow, by our tests."], "caution": "Some of these results are doubtful; see the notes after them.", "structure": {"origin_choice": 2, "cell": {"a": 10.321}, "sites": [["Sr", "8a", 0.125, 0.125, 0.125], ["La", "16d", 0.5, 0.5, 0.5], ["O", "32e", 0.264, 0.264, 0.264]], "relaxed_in": "r²SCAN", "starting_structure": "a calculated one from the Materials Project"}, "values": {"stable_charges": null, "transition_levels": null, "formation_energy_with_fermi_level_at_valence_band_top_eV": null, "formation_energy_with_fermi_level_in_mid_gap_eV": null}, "ground_state": {"method": "r²SCAN", "program": "our DFT code", "energy_above_hull_meV_per_atom": 72, "magnetic_order": "none"}, "notes_on_the_results": {"notes": ["Charges from +3 to −1 were calculated, in a supercell of 56 atoms whose images lie 10.3 Å apart. There, at one mean-value k-point, away from Γ, VASP relaxed 18 defect structures with PBEsol, and then, with r²SCAN, the best at each charge that the defect held. A relaxation stops, often at its first step in the second functional, once it is predicted to gain under 4 meV more in the first or 8 meV in the second, and that gain is counted. One that runs out of steps may have up to 50 meV left. The size correction (after Kumagai and Oba) uses a static permittivity of 16.8.", "The band edges are HSE06's, by our DFT code, 5.1 eV apart. Aligned by the mean electrostatic potential, HSE06's valence-band top lies 0.67 eV below r²SCAN's, and its conduction-band bottom 0.19 eV above r²SCAN's, whose gap is 4.28 eV with the supercell's settings. Unless it is said below, a deep level stays put while those edges move, so its depth changes by that edge's shift.", "The defect's levels aren't settled, since at a charge of +3 and +1 the whole cell rearranged. Started from the same rearrangement, the perfect supercell gains nothing that matters in PBEsol, so the rearrangement is the defect's own, and reaches too far for this cell.", "The study goes on without counting those runs of the defect, so none of the numbers below is settled. As the Fermi level rises through the gap, the defect's charge goes from 0 to −1. (0/−1) lies 1.11 eV above the valence-band top and 4.04 eV below the conduction-band bottom: its hole traps itself on a single O (one with 3 La neighbours). That comes from the closed shell's own orbital, counted from the band edge, which avoids the self-interaction that spreads such a carrier. This level moves with that edge, so HSE06's shift is no part of its depth. A missing state could only deepen the acceptor level.", "At a charge of −1, it has 3 O at 2.26 to 2.46 Å, where Sr had 4 O at 2.48 Å (of which 1 O is now 3.23 Å away), and lies 0.5 Å off the site. At a charge of 0 the defect has the trapped hole. 64% of its orbital is on one O, with 14% on another O and 14% on one La, up to 4.6 Å away. The first O's 3 bonds to La, of 2.39 to 2.43 Å, change by between −0.09 and +0.19 Å. The O moves 0.18 Å relative to those neighbours. Farther out, one Li at 2.46 Å moves most, by 0.65 Å outwards.", "Formation energy, not settled: 1.11 eV with the Fermi level in mid-gap (2.58 eV at the valence-band top and −1.46 eV at the conduction-band bottom), under the conditions of growth that favour the defect most, with chemical potentials, counted from the elements at 0 K, of −2.46 eV for Li and −4.85 eV for Sr, in equilibrium with O₂ gas at 1000 K and 1 bar, solid La₂O₃ from the Materials Project, solid SrO from the Materials Project and solid LiSrLaO₃ from OQMD. Where the energy is below zero, the defect would form until it had moved the Fermi level. These energies put the crystal 72 meV per atom above its competing phases of other formulas, so it is taken as level with them, which narrows the chemical potentials' range or fixes them.", "At a charge of 0 the defect can capture an electron from the conduction-band bottom, which frees 4.04 eV. Its luminescence isn't settled, since its levels aren't, so these numbers are only for information. The atoms then move, by 4.5 amu^½ Å in mass-weighted distance, and give 1.00 eV to phonons, so the emission peaks at 3.03 eV. Of that relaxation, 0.41 eV is the correction for the cell's size, mostly for the ions' polarisation beyond it. The motion and its forces are only those within the cell. By the forces that set off that motion, the phonons' mean energy is 46 meV, and so the Huang–Rhys factor is 22. That makes the band 0.51 eV wide at half its height in the cold, and 0.60 eV at 300 K. The two states' parabolas cross 2.3 eV up, which is the classical barrier to capture without light. Any error in HSE06's gap passes into these energies.", "At a charge of +3 and +1 at least one starting structure didn't settle, or rearranged the whole cell, and is left out. Much of the conduction-band bottom lies on La, whose 4f levels r²SCAN misplaces, so the defect's levels are less sure than usual.", "These further numbers aren't settled. A state at a charge of +1 isn't counted, since the whole cell rearranged. If it is counted, then by r²SCAN's own states, at +3, +1, 0 and −1, without the trapped one, (+1/−1) lies 1.01 eV above the valence-band top.", "The remaining notes are on the crystal's structure and ground state.", "Another structure of this formula, one from the Materials Project in space group Pnma, lies 30 meV per atom below the crystal."]}, "run_times": {"this_property": ["Our DFT code, r²SCAN single point (14 atoms, 4×4×4 k-mesh): 8 s on 4 vCPUs (AMD EPYC).", "Our DFT code, HSE06 single point with band energies (14 atoms, 3×3×3 k-mesh, bands at 2 k-points): 36 s on 16 vCPUs (AMD EPYC).", "Our DFT code, r²SCAN single point with band energies (14 atoms, 4×4×4 k-mesh, bands at 4 k-points): 10 s on 4 vCPUs (AMD EPYC).", "Our DFT code, r²SCAN DFPT Γ-point phonons, permittivity and Born charges with their ground state (14 atoms, 4×4×4 k-mesh, further k-points of its own for the field's response): 31 s on 16 vCPUs (AMD EPYC).", "pydefect, finite-size charge corrections, 29 runs: 2 to 4 s each on 4 vCPUs (AMD EPYC), summing to 83 s.", "Its runs, timed or not, include those on the perfect crystal, and any on an element, but not those behind its hull of competing phases."]}}